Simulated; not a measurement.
{"property": "capture of carriers at a defect's level", "host": "wurtzite GaN", "formula": "GaN", "space_group": "P6_3mc", "defect": "Al on a site of Ga next to an interstitial H", "symbol": "Al_Ga–H_i", "level": "(0/-1)", "series": ["Capture at the levels of Al_Ga–H_i in wurtzite GaN", "Capture at the (0/-1) level of Al_Ga in wurtzite GaN, alone and with a neighbouring defect", "Capture at the (0/-1) level of H_i in wurtzite GaN, alone and with a neighbouring defect"], "method": "Every value is calculated by DFT, and not measured, in our plane-wave PAW DFT code. Each is under its method's name: the screened hybrid HSE06; DD-r²SCAN, which is r²SCAN with a share of 1/ε∞ = 0.184 of unscreened exact exchange; the middle-range hybrid HISS; or plain r²SCAN, whose gap is too narrow. The cell has 156 sites, on r²SCAN's lattice, with one mean-value k-point and smooth cutoffs centred on 480 eV (HSE06 and HISS) and 510 eV (DD-r²SCAN and r²SCAN). Each charge's start came from a search of many sites, shapes and spins in r²SCAN and HSE06, on an earlier build. HSE06 relaxed those starts. To find two states that a downhill path joins, one charge's structure is then given the other charge and relaxed. Each method relaxed both states at those spins, and followed each along the line through the minima, with closed shells kept unpolarised. Lower electronic states were searched for at both minima's structures, and not at the other points. The points take a looser SCF tolerance than the default, which moved a test's energy by under 0.2 meV. Where the carrier leaves its orbital on the defect, the difference of the two curves is extended as a straight line. Levels have Kumagai and Oba's correction (Phys. Rev. B 89, 195205), and count from that method's own band edges. The ions beyond the cell are added, as a second vibration that a point charge displaces, to the relaxation energies, Huang–Rhys factors, light, barriers and cross-sections. Cross-sections follow Alkauskas, Yan and Van de Walle (Phys. Rev. B 90, 075202), on each method's anharmonic curves. All take HSE06's electron–phonon coupling with the bands within 26 meV of the edge, uncorrected for the cell's charge, and a point charge's Sommerfeld factor at HSE06's harmonic mean mass. That analysis is by our own code. There is no spin–orbit coupling, dispersion term, vibrational entropy or narrowing of the gap by vibrations.", "lab_check": {"result": "This kind missed most of the marks that were set before it was compared with measurements. Only its levels passed. The figures are HSE06's, mostly for Si, Ge and GaN, and no gate oxide or silicon nitride was checked.", "levels": "Passed in HSE06 and DD-r²SCAN, and missed in the other two. 55 of 57 were found, and missed by 0.13 eV on average (10% of the gap), and by up to 0.67. DD-r²SCAN's missed by 0.13, HISS's by 0.18 and r²SCAN's by 0.28. Differences within a host missed by 0.14 eV, which is 90% of their mean size, though those over 0.2 eV had the right sign in 93% of pairs. The only three in oxides (Ga₂O₃ and ZnO) were all about 0.4 eV too shallow (34 to 71% of their depth). HSE06's gaps of GaN and AlN are 8% too narrow, and the other hybrids' 5 to 16% too wide. Oxides' gaps may be further off.", "relaxation_energies": "Missed. 20 were too large by 0.17 eV on average (53% of the measured mean), as an offset and not a factor, and the other hybrids' were larger still. In GaN about 0.07 eV of that comes from how the measured ones are defined. Changes within a host were good to 28%, and those over 0.1 eV had the right sign in 96% of pairs. Ten phonon energies were 37% too low, largely as they leave out the ions beyond the cell.", "light": "Missed. All 16 energies were too low, by 0.45 eV on average (17%; DD-r²SCAN's missed by 12% and HISS's by 11%) and by up to 1.3 in ZnO, though changes over 0.2 eV within a host all had the right sign. Ten widths in GaN were within 11% on average, but their order was unreliable.", "cross_sections": "Missed badly. 30 of 44 got a value. The 16 that release under three times their relaxation energy were off by a median factor of 10, and by up to 10⁵. The other 14 were off by a median factor of about 6,000, and by up to 10¹⁰ or more, nearly all too low, as were all 7 at attractive centres.", "barriers": "Missed. The cross-sections' own had a value for only 11, which missed by 0.02 eV on average, or as much as their size. Of the 16 classical barriers on the curves, 8 were under 0.1 eV, and the rest were 0.12 to 2.3 eV. So a high barrier or a small cross-section here doesn't show that the real capture is slow."}, "known_error": "A random sample, of 69 levels of 25 defects, was repeated in HSE06 in a cell about twice as large, at one k-point. In gaps over 2 eV the levels moved by 0.3% of the gap on average, the relaxation energies by 1.5% of their mean and the barriers by 5% of theirs. In narrower gaps those were 1.3%, 7% and 27%, the last mostly in a few cases. Cross-sections typically moved under twofold, but at worst by over 10⁵ (in Ge). By the later, fuller set of those repeats, about one in nine distances between the minima, and one in seven Huang–Rhys factors, moved by 10% or more. Searching 26 crossings in all coordinates changed their barriers by about 20% of their mean, and lowered 5 by over 0.1 eV. In a small cell, VASP's HSE06 repeated 172 sums of the two relaxation energies to 0.3% of their mean in the wider gaps, and to 0.5% in the narrower. In one more it ended in another electronic state, and was 55% higher. A barrier that rests on an extended curve is rough. Searching 61 defects again, with three times the random moves, found a lower state at 7 of their 183 stable charges (4%).", "definitions": "Q is the mass-weighted distance along the straight line from the higher charge's minimum (x = 0) to the lower's (x = 1). A charge's relaxation energy is its energy at the other's structure above its own minimum. Its phonon energy is from the cell's curvature along Q about that minimum, and its Huang–Rhys factor counts the phonons in its relaxation. A barrier on the curves is the least classical energy at which the two states meet, with the carrier at its band's edge. Tunnelling or a crossing off the line can make a real activation energy far lower, and a repulsive centre's field adds to it. Marcus's is (released − λ)²/4λ, for the mean relaxation energy λ, where the two are within twofold. A capture is inverted if it releases more than the final charge's relaxation energy. Light's energies are vertical ones, between the level and that band's edge. They're given where they lie in the gap and both charges keep the carrier on the defect, and don't show that it glows. A width is at half height, for a Gaussian. It takes one vibration along the line for all those in the cell, and so is narrower than they would give wherever soft and stiff ones both take part. A cross-section is for direct capture by many phonons alone, into one final structure, and is the coefficient over √(3kT/m), with the density-of-states mass. It leaves out capture through excited or hydrogen-like states, other vibrations, Auger capture and light, so a real one can be far larger. The carrier is taken to be in its band, though many oxides trap holes by themselves. A host's atom between the sites, with an empty site beside it, has sometimes just swung aside by about 1 Å, with its bonds whole. A small v is a vacancy.", "notes_with_values_in_HSE06_unless_they_name_another_method": ["Some of these results are doubtful; see the notes after them."], "band_gap_eV": {"HSE06": 3.21, "DD-r²SCAN": 3.69, "HISS": 4.06, "r²SCAN": 2.36}, "level_above_valence_band_eV": {"HSE06": 1.9, "DD-r²SCAN": 2.13, "HISS": 2.26, "r²SCAN": 1.38}, "distance_between_the_minima_u½Å": {"HSE06": 1.98, "DD-r²SCAN": 2.04, "HISS": 2.05, "r²SCAN": 1.95}, "longest_move_of_an_atom_Å": {"HSE06": 0.22, "DD-r²SCAN": 0.23, "HISS": 0.25, "r²SCAN": 0.18}, "part_of_each_relaxation_energy_from_ions_beyond_the_cell_eV": 0.14, "states": [{"charge": 0, "net_spin_μB": 1, "structure_in_HSE06": "One Al lies on a 4-fold site of Ga, with 4 N at 1.90 to 1.93 Å and 1 H at 1.99 Å. One H lies between the sites, with 1 Al at 1.99 Å, 2 Ga at 2.05 Å and 6 N at 2.08 to 2.46 Å. Those two atoms are 1.99 Å apart.", "relaxation_energy_eV": {"HSE06": 0.94, "DD-r²SCAN": 0.98, "HISS": 1.09, "r²SCAN": 0.81}, "phonon_energy_meV": {"HSE06": 42, "DD-r²SCAN": 42, "HISS": 44, "r²SCAN": 39}, "Huang_Rhys_factor": {"HSE06": 21.0, "DD-r²SCAN": 22.0, "HISS": 23.0, "r²SCAN": 19.0}}, {"charge": -1, "net_spin_μB": 0, "structure_in_HSE06": "One Al lies on a 4-fold site of Ga, with 1 H at 1.76 Å and 4 N at 1.92 to 1.99 Å. One H lies between the sites, with 1 Al at 1.76 Å and 2 Ga at 1.84 to 1.85 Å. Those two atoms are 1.76 Å apart.", "relaxation_energy_eV": {"HSE06": 1.12, "DD-r²SCAN": 1.19, "HISS": 1.29, "r²SCAN": 0.99}, "phonon_energy_meV": {"HSE06": 49, "DD-r²SCAN": 49, "HISS": 51, "r²SCAN": 46}, "Huang_Rhys_factor": {"HSE06": 22.0, "DD-r²SCAN": 23.0, "HISS": 24.0, "r²SCAN": 20.0}}], "electron_capture": {"reaction": "Al_Ga–H_i(0) + e⁻ → Al_Ga–H_i(-1)", "centre": "neutral", "energy_released_eV": {"HSE06": 1.31, "DD-r²SCAN": 1.56, "HISS": 1.8, "r²SCAN": 0.99}, "barrier_on_the_curves_eV": {"HSE06": 0.01, "DD-r²SCAN": 0.03, "HISS": 0.05, "r²SCAN": 0.0}, "Marcus's_barrier_eV": {"HSE06": 0.02, "DD-r²SCAN": 0.05, "HISS": 0.08, "r²SCAN": 0.0}, "emitted_light_eV": {"HSE06": 0.2, "DD-r²SCAN": 0.37, "HISS": 0.51}, "absorbed_light_that_frees_the_carrier_eV": {"HSE06": 2.25, "DD-r²SCAN": 2.54, "HISS": 2.89, "r²SCAN": 1.79}, "direct_multiphonon_cross_section_at_300_K_cm²": {"HSE06": 4.8e-14, "DD-r²SCAN": 3e-14, "HISS": 1.8e-14, "r²SCAN": 5.6e-14}, "its_range_among_the_hybrids_in_decades": 0.4, "in_HSE06": {"coupling_eV_per_u½Å": 0.12, "coupling_taken_at": "Al_Ga–H_i(-1)", "Sommerfeld_factor_at_300_K": 1.0, "coefficient_at_300_K_cm³_per_s": 1.2e-06, "cross_section_cm²": {"150 K": 6.9e-14, "450 K": 3.7e-14}, "its_activation_energy_near_300_K_eV": -0.01}}, "hole_capture": {"reaction": "Al_Ga–H_i(-1) + h⁺ → Al_Ga–H_i(0)", "centre": "attractive", "energy_released_eV": {"HSE06": 1.9, "DD-r²SCAN": 2.13, "HISS": 2.26, "r²SCAN": 1.38}, "barrier_rests_on_an_extended_curve_in": "HSE06 and DD-r²SCAN", "Marcus's_barrier_eV": {"HSE06": 0.18, "DD-r²SCAN": 0.25, "HISS": 0.24, "r²SCAN": 0.06}, "emitted_light_eV": {"HSE06": 0.96, "DD-r²SCAN": 1.15, "HISS": 1.17, "r²SCAN": 0.57}, "its_width_at_0_K_eV": {"HSE06": 0.47, "DD-r²SCAN": 0.47, "HISS": 0.51, "r²SCAN": 0.43}, "absorbed_light_that_frees_the_carrier_eV": {"HSE06": 3.02, "DD-r²SCAN": 3.32, "HISS": 3.55}, "doubts_on_the_cross_section": "An attractive centre often captures much faster through its hydrogen-like states.", "direct_multiphonon_cross_section_at_300_K_cm²": {"HSE06": 2.1e-17, "DD-r²SCAN": 1.2e-18, "HISS": 2.7e-18, "r²SCAN": 1.4e-15}, "its_range_among_the_hybrids_in_decades": 1.2, "in_HSE06": {"coupling_eV_per_u½Å": 0.016, "coupling_taken_at": "Al_Ga–H_i(0)", "Sommerfeld_factor_at_300_K": 12.0, "coefficient_at_300_K_cm³_per_s": 2.1e-10, "cross_section_cm²": {"150 K": 1.8e-17, "450 K": 3.7e-17}, "its_activation_energy_near_300_K_eV": 0.03}}, "agreement_between_methods": {"the_level_lies": {"in the gap's upper half": "HSE06, DD-r²SCAN, HISS and r²SCAN"}, "the_lower_barrier_on_the_curves_is": {"the electron's": "HSE06, DD-r²SCAN, HISS and r²SCAN"}, "the_electron's_capture_is": {"inverted": "HSE06, DD-r²SCAN and HISS", "not inverted": "r²SCAN"}, "the_hole's_capture_is": {"inverted": "HSE06, DD-r²SCAN, HISS and r²SCAN"}, "range_of_λ_among_the_hybrids_as_percent_of_its_mean": 15}, "atoms_in_HSE06": {"orbital_that_takes_the_carrier": "By Löwdin's projections at x = 0.5 and one k-point, which can make like atoms differ, it has 41% on H1 (mostly s), 7% on N3 (mostly p), 7% on N2 (mostly p), 6% on N4 (mostly p) and 5% on N7 (mostly p), and 3% on the half of the atoms that is furthest from the defect.", "bonds_and_near_distances_that_change_most_Å_from_0_to_-1": ["Al1–H1 1.988 → 1.761", "Ga1–H1 2.054 → 1.844", "Ga2–H1 2.055 → 1.846", "N1–Al1 1.904 → 1.995", "Ga1–N9 1.951 → 2.029", "Ga2–N8 1.951 → 2.029"], "columns": "atom | place at x = 0, in Å from the defect's middle | move to x = 1, in Å | moments at x = 0 and 1, in μB | Bader charges likewise", "nearest_atoms": ["Al1 | -0.77 -0.44 -0.45 | 0.12 0.07 0.05 | 0.05 0.00 | 2.48 2.48", "H1 | 0.77 0.44 0.45 | 0.01 0.01 -0.22 | 0.35 0.00 | -0.14 -0.68", "N1 | -2.33 -1.34 -1.06 | 0.04 0.03 0.02 | 0.00 0.00 | -1.88 -1.83", "N2 | 0.77 -1.37 -1.09 | 0.00 -0.07 -0.05 | 0.05 0.00 | -1.86 -1.86", "N3 | -0.81 1.35 -1.09 | -0.05 0.04 -0.05 | 0.05 0.00 | -1.86 -1.86", "N4 | -0.80 -0.46 1.48 | -0.03 -0.02 0.05 | 0.07 0.00 | -1.84 -1.84", "Ga1 | 0.80 2.29 -0.45 | 0.00 -0.11 0.04 | 0.05 0.00 | 1.68 1.70", "Ga2 | 2.38 -0.45 -0.45 | -0.10 0.05 0.04 | 0.05 0.00 | 1.68 1.70", "N5 | 2.41 -0.46 1.52 | 0.02 -0.01 0.04 | 0.06 0.00 | -1.67 -1.68", "N6 | 0.81 2.32 1.52 | 0.00 0.03 0.04 | 0.06 0.00 | -1.67 -1.68", "N7 | 2.42 1.40 -1.10 | 0.05 0.03 -0.04 | 0.04 0.00 | -1.68 -1.69", "Ga3 | -0.79 1.38 2.15 | 0.01 -0.01 -0.01 | 0.01 0.00 | 1.69 1.68", "Ga4 | 0.80 -1.38 2.15 | 0.00 0.02 -0.01 | 0.01 0.00 | 1.69 1.68", "N8 | 3.98 -1.37 -1.08 | -0.03 0.02 0.01 | 0.00 0.00 | -1.69 -1.68", "N9 | 0.81 4.13 -1.08 | 0.00 -0.04 0.02 | 0.00 0.00 | -1.69 -1.68"]}, "curves_in_HSE06": {"columns": "x | Q in u½Å | the cell's energy in eV above its own minimum, of Al_Ga–H_i(0) | of Al_Ga–H_i(-1). Brackets mark a point that the curve leaves out, as one charge's electrons are changing their state there or before it, and a dash one that wasn't obtained.", "points": ["-1.80 | -3.55 | 2.591 | (5.058)", "-1.31 | -2.59 | 1.396 | (3.869)", "-0.86 | -1.69 | 0.599 | 2.808", "-0.42 | -0.82 | 0.141 | 1.812", "0.00 | 0.00 | 0.000 | 0.975", "0.25 | 0.49 | 0.051 | 0.569", "0.50 | 0.99 | 0.201 | 0.261", "0.75 | 1.48 | 0.450 | 0.067", "1.00 | 1.98 | 0.794 | 0.000", "1.36 | 2.69 | 1.457 | 0.151", "1.72 | 3.40 | (2.268) | 0.611", "2.08 | 4.11 | – | 1.408", "2.45 | 4.85 | – | 2.606"]}, "host_crystal": {"primitive_cell_Å": ["3.1839 0.0000 0.0000", "-1.5920 2.7574 0.0000", "0.0000 0.0000 5.1846"], "supercell_matrix": [[3, -1, 1], [-2, -3, 2], [1, -2, -2]], "nearest_image_Å": 12.6, "means_over_directions_in_r²SCAN": {"optical_permittivity": 5.43, "static_permittivity": 9.95, "mean_longitudinal_optical_phonon_meV": 91}, "masses_of_one_band_and_valley_in_HSE06": {"electron": {"density_of_states": 0.2, "harmonic_mean": 0.2}, "hole": {"density_of_states": 1.4, "harmonic_mean": 0.51}}}, "notes_on_the_results": {"notes_with_values_in_HSE06_unless_they_name_another_method": ["Al_Ga–H_i(0) is never the lowest charge (a negative U), by at least 0.87 eV: +1 and -1 are equal at 2.77 eV from the valence band's edge.", "In the search for starts this pair at 0 lay above its separated parts at every Fermi level, so there it isn't bound, and would last only while they can't move."]}, "run_times": ["HSE06 relaxation and search for lower electronic states in our DFT code, 3 runs (157 atoms): 24 to 25 s each on one H100.", "HSE06 in our DFT code: both charges' relaxations, the points of both curves, and the searches for lower electronic states (157 atoms): 156 s on one H100.", "HSE06 relaxation of the perfect supercell, and band edges in the primitive cell, in our DFT code (156 atoms): 19 s on one H200.", "HSE06 electron–phonon couplings with the band edges in our DFT code (157 atoms): 127 s on one H100.", "DD-r²SCAN in our DFT code: both charges' relaxations, the points of both curves, and the searches for lower electronic states (157 atoms): 182 s on one H100.", "DD-r²SCAN relaxation of the perfect supercell, and band edges in the primitive cell, in our DFT code (156 atoms): 17 s on one H200.", "HISS in our DFT code: both charges' relaxations, the points of both curves, and the searches for lower electronic states (157 atoms): 199 s on one H100.", "HISS relaxation of the perfect supercell, and band edges in the primitive cell, in our DFT code (156 atoms): 28 s on one H200.", "r²SCAN in our DFT code: both charges' relaxations, the points of both curves, and the searches for lower electronic states (157 atoms): 700 s on 32 vCPUs (AMD EPYC 9755).", "r²SCAN relaxation of the perfect supercell, and band edges in the primitive cell, in our DFT code (156 atoms): 12 s on one H200."]}